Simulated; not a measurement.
{"formula": "Mg2Au2Zn", "space_group": "Immm", "property": "orbital make-up of the electronic states", "method": {"name": "r²SCAN, with Löwdin's projections of the states", "program": "our DFT code", "known_error": "In our tests on 61 crystals, our DFT code and VASP agreed within 0.05 eV on a centre and 1 point on a share nine times in ten, but another choice of orbitals often changes a share by 10 to 60% of itself, and typically moves a centre by 0.1 eV, or by 0.3 for an early metal's d and 0.7 for a metal's p."}, "notes": ["Our DFT code projects the states on free atoms' orbitals, made orthogonal by Löwdin's method, and our own script averages over energy, so counts and shares are approximate.", "A shell's centre is the mean energy of the middle 80% of its filled states, over all its element's atoms, and its marks are the means around their 10% and 90% points. Its count includes its share of the bonds, so a formally empty shell has one too.", "In our tests against measurement (in arXiv:1505.05245 and arXiv:2007.11150), r²SCAN put the d states of Zn and Cd 1.6 to 3.2 eV too high.", "Energies are from the Fermi level, and states are counted down to −12 eV, or −17 for Zn 3d. A shell may have gaps between its marks, so its centre is a mean and needn't be a level. Weight in a distant band can pull a mark far out, and the centre too.", "Densities of states are of both spins, and are converged to about 5%, except beside narrow peaks and in dips. Those at the Fermi level are averaged over about 0.1 eV, so beside a steep edge they take in its tail.", "These states are calculated without spin–orbit coupling, which would split Au 5d."], "caution": "Some of these results are doubtful; see the notes after them.", "values": {"filled_shells": {"Au 5d": {"electrons_per_atom": 9.8, "centre_eV": -5.26, "lower_mark_eV": -6.6, "upper_mark_eV": -4.1}, "Zn 3d": {"electrons_per_atom": 10.0, "centre_eV": -7.66, "lower_mark_eV": -8.0, "upper_mark_eV": -6.6}}, "states_at_the_fermi_level_per_eV_per_atom": 0.33, "mean_states_per_eV_per_atom_in_ranges_from_the_fermi_level": {"−1.5 to 0 eV": 0.31, "−0.3 to 0 eV": 0.36, "0 to 0.3 eV": 0.3, "0 to 1.5 eV": 0.27}, "shares_at_the_fermi_level_percent": {"Au 5d": 8, "the rest": 92}, "states_at_the_fermi_level_per_eV_per_atom_of_its_element": {"Au 5d": 0.065, "Zn 3d": 0.005}}, "structure": {"cell": {"a": 4.219, "b": 5.636, "c": 7.775}, "sites": [["Mg", "4i", 0, 0, 0.3076], ["Au", "4g", 0, 0.2608, 0], ["Zn", "2b", 0, 0.5, 0.5]], "relaxed_in": "r²SCAN", "starting_structure": "a calculated one from the Alexandria database"}, "ground_state": {"method": "r²SCAN", "program": "our DFT code", "energy_above_hull_meV_per_atom": 60, "magnetic_order": "none"}, "notes_on_the_results": {"notes": ["Within 1.5 eV of the Fermi level the density of states, per eV and atom and averaged over about 0.1 eV, is highest (0.37) at −0.15 eV. Within 1.5 eV of the Fermi level it is lowest (0.23) at +1.00 eV.", "The rest of the states lies in shells that aren't named, such as most elements' outer s, or in no orbital, as between the atoms. At the Fermi level it is so large that the named shells are a poor description. Most metals' empty p shells aren't projected on, so their neighbours' counts and shares take in part of that weight."]}, "run_times": {"this_property": ["Our DFT code, r²SCAN single point with density of states (5 atoms, 11×11×11 k-mesh, 19×19×19 k-mesh for the density of states): 30 s on 16 vCPUs (Intel Xeon)."]}}